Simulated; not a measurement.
{"fragment": "Co", "formula": "Co", "covered_by": "SiCl*, 8 in the cell, or 6.8 a nm²", "face": "CoSi(100)", "about": "Part of a network of reactions for the thermal atomic layer deposition of CoSi on itself. The slab was cut from the crystal at rev-vdW-DF2's lattice (a = 4.419 Å), and is 7.5 Å thick, with its lowest 50% of atoms held and Co and Si outermost. In rev-vdW-DF2 it had the lowest surface energy, by only 1 to 3%, of 29 endings of 6 low-index faces that aren't polar, each in its smallest cell, at chemical potentials midway between those of the film's equilibria with its two neighbouring solids. In rev-vdW-DF2's tests of this slab with Cl, CO and an adatom, a finer k-mesh than the energies' moved an energy of adsorption by up to 0.008 eV (0.5%), a wider cell (where the site was the same) by 0.005 eV (0.3%), and more held layers by 0.01 eV (0.7%), where the percentages are of those energies' mean size. The clean slab has no moment in rev-vdW-DF2, but r²SCAN+rVV10 has a magnetic state that is 20 meV an atom lower, which isn't used.", "method": "Plane-wave PAW DFT in our DFT code. rev-vdW-DF2 made the structures and vibrations, from starts that learned potentials proposed, and r²SCAN+rVV10, optB88-vdW and RPBE are single points on those structures. optB88-vdW is close kin to rev-vdW-DF2, so their agreement shows little. RPBE has no dispersion, so it binds large fragments too weakly, to the slab and to each other. A star marks what is adsorbed. Energies are electronic, with no zero-point energy unless they say so. PET-MAD ran with D3 dispersion. The slab is Co48Si48, with its lowest 48 atoms held, in a cell of 1.17 nm² by 25 Å, with a dipole correction. Its k-mesh is 2×2 shifted for structures and 3×3 for energies, which are extrapolated from a Gaussian smearing of 0.2 eV. Each energy had a search for lower electronic states. rev-vdW-DF2's also tested for a magnet, and the other methods have spin only where it found one. In a bond or a structure the slab's atoms are marked (s) and the layer's (l), and z is from the slab's highest atom under the layer alone. Atoms count as bonded within 1.22 times the sum of their covalent radii plus 0.1 Å, and hollows of different stacking aren't told apart. Wavenumbers are with the slab held still, so by the reduced mass the stretch of a bond to one of its atoms is too low, by up to about half where that atom is much the lighter. The layer is held still too, so the stretch of a heavy atom's bond to one of its light atoms can be several times too low. The layer's copies are spectators, and whatever the equation names is added to them. Every structure has that same count, which stay whole on the slab but are arranged anew, and its energy is taken against the layer alone, as its own search arranged it, which needn't be the lowest way. What is added can squeeze the spectators into the rest of a small cell, which can cost more than on a wide face at this coverage. Only a metal atom that is added, bare or in a complex, may bond to spectators, and not if one of its ligands is their like. Any other bond to one counts as another species, and so as another step. Whether such a layer would form, or last at a process's temperature, isn't tested here.", "the_layer_alone_in_rev-vdW-DF2": {"copies_by_their_bonds": {"Si to 2 Co and 3 Si": 2, "Si to 1 Co and 2 Si": 1, "Si to 1 Co": 1, "Cl to 1 Co; Si to 2 Co and 3 Si": 1, "Si to 2 Co and 2 Si": 1, "Si to 3 Co and 2 Si": 1, "Si to 1 Co and 1 Si": 1}, "contacts_of_bonding_length_between_copies": {"Si–Si": 6}}, "known_errors": ["Against 9 binding energies of H, O and small molecules on Ru, Rh and Ir, derived from measurements, the mean absolute error was 0.33 eV (29% of the mean size) in rev-vdW-DF2, 0.49 (43%) in r²SCAN+rVV10, 0.33 (29%) in optB88-vdW and 0.29 (25%) in RPBE. In rev-vdW-DF2, all of them were too strong. RPBE's error is mostly that of NH₃ and two alkanes, which it binds too weakly or not at all. In rev-vdW-DF2, 7 differences between them of over 0.2 eV (0.61 on average) were 25% off, and 100% had the right sign. So rev-vdW-DF2 missed our pass mark (0.2 eV and 25%, with differences under 50% off and 85% right in sign). Trends between faces are barely tested. No measured case had a halogen, a precursor or a large ligand, or was on Mo or a compound.", "That check is of clean faces. Among spectators only two values were checked, water's binding among O on Ru and CO's barrier to burning among O on Rh (with 0.44 of a layer, against the measured 0.5), and the mean absolute error was 0.18 eV (20% of the mean size) in rev-vdW-DF2, 0.33 (37%) in r²SCAN+rVV10, 0.18 (21%) in optB88-vdW and 0.27 (30%) in RPBE. These are too few for a pass.", "A lower arrangement may exist. A fragment that is no step's reactant has seldom had such a start.", "Of 161 random states and tops on covered faces, a search twice as long from another seed found one lower by over 0.1 eV for 29 (18%), by 1.12 eV at most, and only a higher one for 25. It found one for 1 of the 2 that had none.", "In 14 random cases with no spin in the narrower cells, VASP's r²SCAN+rVV10 gave the saddles' heights over their two ends within 0.008 eV of this program's on average (1.0% of their mean size), and 0.04 eV at worst."], "search": "The learned potential PET-MAD relaxed 68 starts, and then 32 changes to the lowest. Some were set aside, as a spectator broke up (21 starts); a spectator rose out of contact with the slab (1 start). Another learned potential relaxed the lowest again. DFT relaxed 5 of the proposed structures.", "reaction": "Co(solid) → Co*", "its_energy_eV": {"covered": {"rev-vdW-DF2": -0.51, "r²SCAN+rVV10": -0.32, "optB88-vdW": -0.48, "RPBE": -0.42, "range": "0.19 eV, 44% of their mean size (0.19 eV without RPBE)", "signs": "agree"}, "clean": {"rev-vdW-DF2": 1.12, "optB88-vdW": 1.08, "RPBE": 0.96}}, "rise_from_the_clean_face_eV": {"rev-vdW-DF2": -1.63, "r²SCAN+rVV10": -1.84, "optB88-vdW": -1.56, "RPBE": -1.38, "range": "0.46 eV, 29% of their mean size (0.28 eV without RPBE)", "signs": "agree"}, "in_rev-vdW-DF2": {"bonded": "Co to 1 Co and 1 Si; Co to a spectator's Si (×4); Co to a spectator's Cl", "bonded_on_the_clean_face": "Co to 3 Co and 2 Si", "bonds_to_the_slab_Å": {"Co1–Si(s)": [2.21], "Co1–Co(s)": [2.62]}, "bader_charge_e": -0.34, "work_function_eV": {"the_layer_alone": 5.58, "with_it": 5.4}, "wavenumbers_cm-1": "200 229 268", "to_the_nearest_spectators_Å": ["Co1–Si(l) 2.28", "Co1–Si(l) 2.32", "Co1–Si(l) 2.35", "Co1–Si(l) 2.42", "Co1–Cl(l) 2.27"], "structure_Å": "Co1 0.00 0.00 1.83; Si(s) 0.32 -0.58 -0.28; Co(s) -0.62 1.67 -0.10; Si(l) -1.82 1.37 1.81; Si(l) -1.57 -1.59 1.20; Si(l) 1.24 1.91 1.26; Si(l) 2.39 -0.31 1.59; Cl(l) 1.31 -0.93 3.43"}, "notes": ["The solid metal has r²SCAN+rVV10's own change with spin, which is larger than rev-vdW-DF2's. So no energy against it is given in that method where the surface takes rev-vdW-DF2's."], "notes_on_the_results": {"doubts": ["Co* on the clean face has a moment, but r²SCAN+rVV10 would make the whole slab a magnet. So that method ran without spin, and its energy includes rev-vdW-DF2's change with spin, of -0.08 eV."]}, "run_times": ["a search for a fragment's layers with the learned potential PET-MAD (132 atoms): 4,840 s on 16 vCPUs (AMD EPYC).", "anneals by molecular dynamics, and relaxations with a learned potential, and not DFT (112 atoms): 117 s on one shared H100.", "relaxations with a learned potential, and not DFT, 2 runs (112 to 113 atoms): 2 s each on one shared H100.", "rev-vdW-DF2 relaxation of a slab in our DFT code, 9 runs (112 to 113 atoms): 142 to 395 s each on 16 vCPUs (AMD EPYC, Intel Xeon).", "rev-vdW-DF2 single point on a slab in our DFT code, with a search for lower electronic states, 4 runs (112 to 113 atoms): 31 to 1,424 s each on 16 vCPUs (AMD EPYC, Intel Xeon).", "a search for a fragment's poses with the learned potential PET-MAD (97 atoms): 108 s on 16 vCPUs (AMD EPYC).", "a search for a fragment's poses among spectators with the learned potential PET-MAD (113 atoms): 542 s on 16 vCPUs (AMD EPYC).", "r²SCAN+rVV10 single point on a slab in our DFT code, with a search for lower electronic states, 2 runs (112 to 113 atoms): 228 to 289 s each on 16 vCPUs (AMD EPYC).", "optB88-vdW single point on a slab in our DFT code, with a search for lower electronic states, 2 runs (112 to 113 atoms): 89 to 92 s each on 16 vCPUs (AMD EPYC, Intel Xeon).", "RPBE single point on a slab in our DFT code, with a search for lower electronic states, 2 runs (112 to 113 atoms): 74 to 183 s each on 16 vCPUs (AMD EPYC, Intel Xeon).", "rev-vdW-DF2 force constants of an adsorbate by finite differences in our DFT code (113 atoms): 137 s on 16 vCPUs (AMD EPYC)."]}